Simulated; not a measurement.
{"formula": "InAlTeO6", "space_group": "P-31c", "property": "dielectric response", "method": {"name": "r²SCAN perturbation theory, at 0 K", "program": "dft", "known_error": "In our tests against measurements, in r²SCAN, electronic permittivities of main-group and closed-shell compounds were typically 4% too high (65 crystals), and static ones under 20 were 4% off (85, mostly measured at room temperature)."}, "notes": ["The indices and the reflectance, at normal incidence, hold well below the gap and above the vibrations, and the polarisability is by Clausius and Mossotti's relation. A single permittivity is a mean over directions, and the single index and the reflectance follow from the mean electronic permittivity. The principal indices are listed lowest first, and the birefringence is their spread.", "Tensors have x along a and y in the plane of a and b, and a Born tensor is that of the atom at its site's listed position, with a row for each direction of the field.", "The listed frequencies are harmonic, at Γ and transverse, with each degenerate set given once. Stability away from Γ wasn't calculated.", "The values leave out spin–orbit coupling.", "The remaining notes are on the crystal's structure and ground state.", "The gap in r²SCAN is typically 20 to 30% too narrow, by our tests."], "structure": {"cell": {"a": 4.998, "c": 9.197}, "sites": [["In", "2b", 0, 0, 0], ["Al", "2c", "1/3", "2/3", 0.25], ["Te", "2d", "2/3", "1/3", 0.25], ["O", "12i", 0.0031, 0.3611, 0.1371]], "relaxed_in": "r²SCAN", "starting_structure": "a calculated one from the Alexandria database"}, "values": {"static_permittivity": 10.5, "electronic_permittivity": 3.75, "ionic_permittivity": 6.7, "refractive_index": 1.94, "principal_refractive_indices": [1.896, 1.958, 1.958], "birefringence": 0.062, "reflectance_below_the_gap": 0.102, "electronic_polarisability_Å3_per_formula_unit": 11.4, "static_permittivity_tensor": [[10.4, 0, 0], [0, 10.4, 0], [0, 0, 10.6]], "electronic_permittivity_tensor": [[3.83, 0, 0], [0, 3.83, 0], [0, 0, 3.59]], "born_charges_e": [{"site": "In", "mean": 3.76, "tensor": [[3.62, -0.39, 0], [0.39, 3.62, 0], [0, 0, 4.05]]}, {"site": "Al", "mean": 2.96, "tensor": [[3.35, 0, 0], [0, 3.35, 0], [0, 0, 2.17]]}, {"site": "Te", "mean": 4.97, "tensor": [[5.19, 0, 0], [0, 5.19, 0], [0, 0, 4.51]]}, {"site": "O", "mean": -1.95, "tensor": [[-2.2, -0.06, 0.38], [0.01, -1.86, -0.46], [0.47, -0.41, -1.79]]}], "infrared_active_frequencies_cm-1": [144, 168, 188, 231, 251, 352, 367, 445, 484, 556, 557, 633, 655, 723], "permittivity_that_each_adds": [0.11, 1.57, 1.18, 0.08, 0.09, 0.96, 0.01, 0.08, 0.36, 1.45, 0.38, 0.06, 0.31, 0.08], "other_optical_frequencies_cm-1": [115, 162, 205, 238, 298, 374, 385, 397, 426, 446, 479, 570, 580, 606, 622, 633, 702, 735, 738, 785], "highest_polar_longitudinal_frequency_cm-1": 786}, "ground_state": {"method": "r²SCAN", "program": "dft", "energy_above_hull_meV_per_atom": 12, "magnetic_order": "none"}, "notes_on_the_results": {"notes": ["Of the 6.70 that the ions add to the mean permittivity, 1.57 comes from the vibration at 168 cm⁻¹ (kinetic energy 58% In and 34% O), 1.45 from that at 556 cm⁻¹ (74% O and 21% Al) and 1.18 from that at 188 cm⁻¹ (68% In, 18% Te and 11% O). The lowest vibration that adds 0.1 or more is at 144 cm⁻¹ (96% In), and adds 0.11. The polar vibrations' mean frequency, weighted by what each adds and taken over inverse squares, is 243 cm⁻¹.", "The lowest optical vibration's kinetic energy is 55% Te, 34% O and 11% Al, and the highest one's 76% O, 13% Te and 11% Al.", "The structure's symmetry forbids piezoelectricity."]}, "run_times": {"this_property": ["r²SCAN DFPT Γ-point phonons, permittivity and Born charges with their ground state (18 atoms, 75 k-points, further k-points of its own for the field's response): 36 s on 16 vCPUs (Intel Xeon)."]}}